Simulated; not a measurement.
{"formula": "Ga3Al2P3S3", "space_group": "Pmm2", "property": "relaxed structure and formation energy", "method": {"name": "r²SCAN", "program": "dft", "known_error": "On compounds other than oxides and halides in our tests, it missed measured formation enthalpies by 0.06 eV per atom and volumes by 1.6% on average. Its competing phases and elements may have used any of our builds. Put on one zero, their energies agreed within 0.13 meV per atom in nine of ten, but about one magnetic run in fifty ended in another state."}, "notes": ["A learned potential took the relaxation's first steps, and DFT finished it. No distortion of lower symmetry was looked for, except any that an order of spins or orbitals brings, so the crystal may be unstable against one.", "The hull is built from a list of measured and predicted phases of these elements, in the same method. Most of those were relaxed by a learned potential and then loosely by DFT, which in a few left the potential's cell as it was.", "A label such as Ga1 counts that element's sites, in the structure's order.", "Our list of phases has no other structure of this formula, so none was compared.", "The gap in r²SCAN is typically 20 to 30% too narrow, by our tests."], "structure": {"cell": {"a": 3.784, "b": 11.364, "c": 5.423}, "sites": [["Ga", "1a", 0, 0, 0], ["Ga", "2h", 0.5, 0.1678, 0.492], ["Al", "2g", 0, 0.344, 0.9824], ["P", "1c", 0.5, 0, 0.7445], ["P", "2g", 0, 0.1737, 0.2393], ["S", "1b", 0, 0.5, 0.2175], ["S", "2h", 0.5, 0.3362, 0.7348]], "relaxed_in": "r²SCAN", "before_relaxation": {"source": "a calculated one, made by putting other elements into a structure from the Materials Project or the Crystallography Open Database and relaxing it with the learned potential PET-OMat", "space_group": "Pmm2", "cell": {"a": 3.82, "b": 11.453, "c": 5.481}, "sites": [["Ga", "1a", 0, 0, 0], ["Ga", "2h", 0.5, 0.1683, 0.4922], ["Al", "2g", 0, 0.3438, 0.9818], ["P", "1c", 0.5, 0, 0.7441], ["P", "2g", 0, 0.1744, 0.239], ["S", "1b", 0, 0.5, 0.2145], ["S", "2h", 0.5, 0.3369, 0.7357]]}}, "values": {"formation_energy_eV_per_atom": -0.815, "energy_above_hull_meV_per_atom": 37, "cohesive_energy_eV_per_atom": 3.97, "band_gap_eV": 2.2, "gap_is_direct": false, "least_direct_gap_eV": 2.28, "density_g_per_cm3": 3.22, "volume_Å3_per_atom": 21.2, "magnetic_order": "none", "dimensions_of_bonding": 3, "is_polar": true, "nearest_neighbours_Å": {"Al–S": 2.18, "Ga–S": 2.32, "Ga–P": 2.34}, "neighbours": {"Ga1": "4 P (2 at 2.35 and 2 at 2.36 Å) [GaP₄ tetrahedron]", "Ga2": "1 S at 2.32 Å and 3 P (2 at 2.34 and 1 at 2.35 Å) [GaSP₃ tetrahedron]", "Al": "3 S (1 at 2.18 and 2 at 2.32 Å) and 1 P at 2.39 Å [AlS₃P tetrahedron]", "P1": "4 Ga at 2.35 Å", "P2": "3 Ga (2 at 2.34 and 1 at 2.36 Å) and 1 Al at 2.39 Å", "S1": "2 Al at 2.18 Å (109° apart)", "S2": "2 Al at 2.32 Å and 1 Ga at 2.32 Å"}, "shortest_distances_of_other_pairs_Å": {"Al–Al": 3.54, "Ga–Ga": 3.78, "Ga–Al": 3.83}, "lowest_mixture_of_other_formulas": [{"formula": "GaP", "space_group": "F-43m", "share_of_atoms": 0.545, "formation_energy_eV_per_atom": -0.526, "structure_is_from": "the Materials Project"}, {"formula": "Al2S3", "space_group": "I4_1/amd", "share_of_atoms": 0.455, "formation_energy_eV_per_atom": -1.244, "structure_is_from": "the Materials Project"}], "energy_above_that_mixture_meV_per_atom": 37}, "notes_on_the_results": {"notes": ["Through its 4 P, Ga1 shares corners with 10 Ga (Ga–P–Ga 107 to 110°) and 2 Al. Through its 3 P and 1 S, Ga2 shares corners with 7 Ga (Ga–P–Ga 107 to 110°) and 4 Al. Through its 1 P and 3 S, Al shares corners with 5 Ga and 3 Al (Al–S–Al 109°).", "The formation energy is relative to α-Ga, fcc Al, black P (measured enthalpies usually start from red P or else from white P, which lies higher) and orthorhombic S₈.", "No moments survive from a start with parallel spins.", "The band gap is indirect, from Γ to the zone-boundary point k = (0.5, 0.5, 0). The least direct gap lies at Γ. Here k is in the reciprocal axes of the conventional cell."]}, "run_times": {"relaxation_and_ground_state": ["The learned potential PET-MAD, first guess at the structure, which DFT may not use (11 atoms): 12 s on 4 vCPUs (Intel Xeon).", "r²SCAN single point, 2 runs (11 atoms): 19 s (180 k-points) and 20 s (40 k-points, spin-polarised) on 4 vCPUs (AMD EPYC).", "r²SCAN relaxation (11 atoms, 40 k-points, 5 steps): 20 s on 4 vCPUs (AMD EPYC).", "r²SCAN single point with band energies, 2 runs (11 atoms, 40 k-points): 12 s (bands at 27 k-points) and 20 s (bands at 80 k-points) on 4 vCPUs (AMD EPYC).", "Together these used 6.9 vCPU-minutes."]}}